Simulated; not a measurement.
{"formula": "GaTaO4", "space_group": "P2/c", "property": "point defect", "of": {"defect": "Cl on O's site", "site": ["O", "4g", 0.229, 0.1139, 0.9206]}, "method": {"name": "HSE06 supercell at one k-point, with the atoms relaxed from where r²SCAN left them after a search in PBEsol, and corrected for its size, with r²SCAN's changes of energy in a larger supercell of 192 atoms", "program": "VASP 6.6.1, with our DFT code for the band gap and the permittivities, and pydefect 0.10.1 for the correction", "known_error": "Twenty donors' levels were 0.13 eV from measured ones on average, but the eight deeper than 0.1 eV were 0.3 off and the worst 1.2; those tests had no larger supercell and no relaxation in the hybrid."}, "notes": ["Only the nearest neighbours are listed, so longer bonds may be left out. An element's sites are numbered in the order in which the structure lists them.", "In such a compound of Ta, HSE06's gap may be too wide as well as too narrow, and the levels' depths err with it.", "The remaining notes are on the crystal's structure and ground state.", "In a wide-gap oxide of Ti, V, Nb, Ta, Mo or W, the gap in r²SCAN is typically 0 to 15% below the measured edge of absorption, by our tests."], "caution": "Some of these results are doubtful; see the notes after them.", "values": {"host_band_gap_eV": 5.18, "stable_charges": [1, -1], "further_charges_may_be_stable": true, "transition_levels": [{"charges": "+1/-1", "above_valence_band_eV": 4.4, "below_conduction_band_eV": 0.78}]}, "structure": {"cell": {"a": 4.595, "b": 5.574, "c": 4.966, "beta": 90.53}, "sites": [["Ga", "2e", 0, 0.1617, 0.25], ["Ta", "2f", 0.5, 0.6797, 0.25], ["O", "4g", 0.229, 0.1139, 0.9206], ["O", "4g", 0.2718, 0.386, 0.4194]], "relaxed_in": "r²SCAN", "starting_structure": "a calculated one from the Materials Cloud three-dimensional crystals database, as copied in the data set Massive Atomic Diversity"}, "ground_state": {"method": "r²SCAN", "program": "our DFT code", "energy_above_hull_meV_per_atom": 0, "magnetic_order": "none"}, "notes_on_the_results": {"notes": ["Charges from +1 to −1 were calculated, in a supercell of 96 atoms whose images lie 10.7 Å apart. There, at one mean-value k-point, away from Γ, VASP relaxed 24 defect structures with PBEsol, and then, with r²SCAN, the best at each charge that the defect held. A relaxation stops, often at its first step in the second functional, once it is predicted to gain under 4 meV more in the first or 8 meV in the second, and that gain is counted. One that runs out of steps may have up to 50 meV left. The size correction (after Kumagai and Oba) uses a static permittivity of 19 to 26 by axis. Each of two sites of O had its own search through the charges. The numbers here are for the site O1, on which the defect costs least in r²SCAN, to within 0.05 eV, at a charge of 0.", "VASP then relaxed the perfect cell and four of the defect's structures in HSE06, on the same lattice. The perfect cell's atoms moved by up to 0.01 Å, which gained 0.06 eV, and the defect's structures were given the same moves beforehand. The valence-band top is the perfect cell's highest level, moved by r²SCAN's step from its k-point to the true top. The gap of 5.18 eV is HSE06's by our DFT code on r²SCAN's structure, plus the 0.04 eV by which relaxing widened it at the cell's k-point. These values leave out spin–orbit coupling, which hardly changes the ground state's gap.", "With r²SCAN, VASP also relaxed the states that are stable or nearly so in a larger supercell, of 192 atoms whose images lie 13.5 Å apart, and corrected them likewise. That changed their energies by 0.00 eV at +1, 0.00 eV at 0 and +0.02 eV at −1. HSE06 wasn't run in that cell, and its energies at those charges are given the same changes.", "As the Fermi level rises through the gap, the defect's charge goes from +1 to −1. (+1/−1) lies 4.40 eV above the valence-band top and 0.78 eV below the conduction-band bottom. It takes more than one electron at once, but there the charge 0 lies 0.04 eV higher, so near that a negative U isn't shown.", "Counting from the valence-band top, the study from r²SCAN's energies, in HSE06's gap of 5.14 eV on r²SCAN's structure, has (+1/0) at 4.14 eV; (0/−1) unsettled at 4.71 eV. That study's energy at a charge of 0 isn't plain r²SCAN's, whose self-interaction tends to spread a carrier. The trapped electron's energy is taken from its orbital, as calculated in the same structure without that carrier.", "At a charge of +1, it has 2 Ga at 2.27 to 2.30 Å, 2 Ta at 2.36 to 3.03 Å and 2 O at 2.70 to 2.76 Å, where O had 2 Ta at 1.90 to 3.18 Å, 2 Ga at 1.97 to 2.05 Å and 2 O at 2.60 to 2.80 Å. At a charge of −1, it has 2 Ga at 2.29 Å, 2 Ta at 2.37 to 3.05 Å and 4 O at 2.72 to 2.78 Å, where O had 2 Ta at 1.90 to 3.18 Å, 2 Ga at 1.97 to 2.05 Å and 4 O at 2.60 to 2.91 Å.", "The defect's own relaxation in HSE06 gained 0.01 eV at +1, 0.02 eV at 0 and 0.02 eV at −1. With self-interaction taken out, the study in r²SCAN traps an electron 1.00 eV from the conduction-band bottom, at a charge of 0. Methods can differ by half an eV or more on such a carrier, even on one structure.", "The following capture's numbers are only for information, and aren't settled, since one of its two states isn't counted as stable. At a charge of −1 the defect can capture a hole from the valence-band top, which frees 4.36 eV. The atoms then move, by 2.3 amu^½ Å in mass-weighted distance, and give 0.89 eV to phonons, so the emission peaks at 3.47 eV. Of that relaxation, 0.27 eV is the correction for the cell's size, mostly for the ions' polarisation beyond it. The motion and its forces are only those within the cell. By the forces that set off that motion, the phonons' mean energy is 69 meV, and so the Huang–Rhys factor is 13. That makes the band 0.59 eV wide at half its height in the cold, and 0.63 eV at 300 K. The two states' parabolas cross 3.4 eV up, which is the classical barrier to capture without light. Any error in HSE06's gap passes into these energies. This capture is at the level (0/−1), 4.36 eV above the valence-band top and 0.82 eV below the conduction-band bottom. That isn't among the levels above, since the state at a charge of 0 misses being stable by 0.04 eV where it comes nearest. In that state, with one unpaired electron and 77% of the atoms' spin on two Ta, it has 2 Ga at 2.27 to 2.31 Å, 2 Ta at 2.36 to 3.02 Å and 4 O at 2.71 to 2.77 Å, where O had 2 Ta at 1.90 to 3.18 Å, 2 Ga at 1.97 to 2.05 Å and 4 O at 2.60 to 2.91 Å.", "The levels on the other site are only for information, and are from r²SCAN's energies in the first supercell, counted from HSE06's valence-band top. On O2 it costs 0.17 eV less in mid-gap, and has (+1/0) at 4.47 eV; (0/−1) unsettled at 5.00 eV."]}, "run_times": {"this_property": ["Our DFT code, r²SCAN single point (12 atoms, 72 k-points): 7 s on 4 vCPUs (Intel Xeon 6975P-C).", "Our DFT code, HSE06 single point with band energies (12 atoms, 48 k-points, bands at 11 k-points): 92 s on 16 vCPUs (AMD EPYC).", "Our DFT code, r²SCAN single point with band energies (12 atoms, 160 k-points, bands at 4 k-points): 10 s on 4 vCPUs (AMD EPYC).", "Our DFT code, r²SCAN DFPT Γ-point phonons, permittivity and Born charges with their ground state (12 atoms, 72 k-points, further k-points of its own for the field's response): 22 s on 16 vCPUs (AMD EPYC).", "pydefect, finite-size charge corrections, 38 runs: 2 to 4 s each on 4 vCPUs, summing to 87 s.", "Its runs, timed or not, include those on the perfect crystal, and the semilocal search for the defect's structures."]}}